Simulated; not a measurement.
{"fragment": "SiClI2", "formula": "SiClI2", "face": "C54-TiSi₂(131)", "about": "Part of a network of reactions for the thermal atomic layer deposition of TiSi2 on itself. The slab was cut from the crystal at rev-vdW-DF2's lattice (a = 4.805, b = 8.267, c = 8.541 Å), and is 7.5 Å thick, with its lowest 50% of atoms held and Si and Ti outermost. In rev-vdW-DF2 its surface energy is 10% above that of the lowest face that was tried, (111), at chemical potentials midway between those of the film's equilibria with its two neighbouring solids. In rev-vdW-DF2's tests of this slab with Cl, CO and an adatom, a finer k-mesh than the energies' moved an energy of adsorption by up to 0.01 eV (0.8%), a wider cell (where the site was the same) by 0.008 eV (0.5%), and more held layers by 0.01 eV (0.7%), where the percentages are of those energies' mean size. By rev-vdW-DF2's static energies this ending would take up more Si even at the film's Si-poor limit, so a lone fragment here binds to a face that would probably be partly covered. The film is taken to be this form of the crystal, though it may grow in another, or be amorphous.", "method": "Plane-wave PAW DFT. rev-vdW-DF2 made the structures and vibrations, from starts that learned potentials proposed, and r²SCAN+rVV10, optB88-vdW and RPBE are single points on those structures. optB88-vdW is close kin to rev-vdW-DF2, so their agreement shows little, and RPBE has no dispersion, so it binds large fragments too weakly. A star marks what is adsorbed. Each fragment is alone in its cell on a clean face, where a film that grows is crowded and rough. Energies are electronic, with no zero-point energy unless they say so. The slab is Ti24Si48, with its lowest 36 atoms held, in a cell of 1.11 nm² by 25 Å, with a dipole correction. Its k-mesh is 2×2 shifted for structures and 3×3 shifted for energies, which are extrapolated from a Gaussian smearing of 0.2 eV. Each energy had a search for lower electronic states. rev-vdW-DF2's also tested for a magnet, and the other methods have spin only where it found one. Free molecules and solids were relaxed in rev-vdW-DF2 too, in cells and meshes of their own, and each method has one cutoff for them and the slab. Atoms count as bonded within 1.22 times the sum of their covalent radii plus 0.1 Å, and hollows of different stacking aren't told apart. Wavenumbers are with the slab held still, so by the reduced mass the stretch of a bond to one of its atoms is too low, by up to about half where that atom is much the lighter.", "search": "The learned potential PET-MAD relaxed 112 starts, which were made by docking it at random sites. It then tried 64 changes to the lowest. Another learned potential relaxed 144 more starts. DFT relaxed 6 of the proposed structures.", "known_errors": ["Against 9 binding energies of H, O and small molecules on Ru, Rh and Ir, derived from measurements, the mean absolute error was 0.33 eV (29% of the mean size) in rev-vdW-DF2, 0.49 (43%) in r²SCAN+rVV10, 0.33 (29%) in optB88-vdW and 0.29 (25%) in RPBE. In rev-vdW-DF2, all of them were too strong. RPBE's error is mostly that of NH₃ and two alkanes, which it binds too weakly or not at all. In rev-vdW-DF2, 7 differences between them of over 0.2 eV (0.61 on average) were 25% off, and 100% had the right sign. So rev-vdW-DF2 missed our pass mark (0.2 eV and 25%, with differences under 50% off and 85% right in sign). Trends between faces are barely tested. No measured case had a halogen, a precursor or a large ligand, or was on Mo or a compound.", "A random 75 early fragments were searched again, about three times as hard and from another seed. In rev-vdW-DF2 that found a state over 0.1 eV lower (3% of a mean formation energy) in 6 of them, by at most 0.8 eV. The larger ones among them had had about 50 to 65 starts on PET-MAD, where later ones have 112."], "first_starts_that_became_something_else_on_PET-MAD": {"SiClI* + I*": 23, "SiCl* + 2 I*": 22, "Cl* + 2 I* + Si*": 19, "SiI* + Cl* + I*": 14, "others": 5}, "formation_energy_eV": {"reaction": "HCl(g) + SiH4(g) + 2 HI(g) → SiClI2* + 3.5 H2(g)", "rev-vdW-DF2": -4.83, "r²SCAN+rVV10": -4.82, "optB88-vdW": -4.88, "RPBE": -3.33, "range": "1.55 eV, 35% of their mean size (0.06 eV without RPBE)", "signs": "agree"}, "in_rev-vdW-DF2": {"bonded": "Si to 1 Si and 2 Ti; I to 1 Ti (×2)", "bonds_to_the_slab_Å": {"Si2–Ti(s)": [2.53, 3.1], "Si2–Si(s)": [2.85], "I3–Ti(s)": [2.71], "I4–Ti(s)": [2.82]}, "own_bonds_Å": {"Cl1–Si2": 2.09, "Si2–I3": 2.92, "Si2–I4": 2.76}, "bader_charge_e": -0.75, "bader_charges_e": {"Cl1": -0.73, "Si2": 0.8, "I3": -0.42, "I4": -0.4}, "work_function_eV": {"clean": 4.38, "with_it": 4.81}, "d_band_centre_of_the_bonded_atoms_when_clean_eV": 1.04, "largest_move_of_a_slab_atom_Å": 0.13, "wavenumbers_cm-1": "32 33 44 64 81 86 99 111 121 170 222 481", "poses_and_their_eV_above_it_on_the_structures_mesh": [["Si to 1 Si and 2 Ti; I to 1 Ti (×2)", 0.0], ["Si to 1 Si; I to 1 Ti (×2)", 0.45], ["Cl to 1 Ti; Si to 1 Si; I to 1 Ti", 0.53]], "structure_Å": "Cl1 0.00 0.00 3.51; Si2 -0.91 0.75 1.78; I3 -0.87 3.51 2.74; I4 -3.54 0.60 2.60; Ti(s) -0.04 0.37 -0.56; Ti(s) -0.91 3.30 0.03; Si(s) -2.09 -1.04 -0.08; Ti(s) -4.56 0.10 0.03"}, "doubts": ["Some of these results are doubtful; see the notes after them."], "notes_on_the_results": {"doubts": ["In DFT 2 of its 6 starts didn't stay whole, and the lowest of those became SiClI* + I*, so this minimum may be a high and short-lived one, whose energy is no guide to how strongly the face binds it."]}, "run_times": ["a search for a fragment's poses with the learned potential PET-MAD (76 atoms): 492 s on 16 vCPUs (AMD EPYC).", "relaxations with a learned potential, and not DFT (76 atoms): 22 s on one shared H100.", "rev-vdW-DF2 relaxation of a slab, 7 runs (72 to 76 atoms): 31 to 246 s each on 16 vCPUs (AMD EPYC, Intel Xeon).", "rev-vdW-DF2 single point on a slab, with a search for lower electronic states, 3 runs (72 to 76 atoms): 14 to 502 s each on 16 vCPUs (AMD EPYC, Intel Xeon).", "r²SCAN+rVV10 single point on a slab, with a search for lower electronic states, 2 runs (72 to 76 atoms): 104 to 124 s each on 16 vCPUs (AMD EPYC, Intel Xeon).", "optB88-vdW single point on a slab, with a search for lower electronic states, 2 runs (72 to 76 atoms): 31 to 60 s each on 16 vCPUs (AMD EPYC, Intel Xeon).", "RPBE single point on a slab, with a search for lower electronic states, 2 runs (72 to 76 atoms): 40 to 42 s each on 16 vCPUs (AMD EPYC, Intel Xeon).", "rev-vdW-DF2 force constants of an adsorbate by finite differences in the DFT code (76 atoms): 295 s on 16 vCPUs (Intel Xeon)."]}